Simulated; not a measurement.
{"formula": "Cr2TiO4", "space_group": "I4_1/amd", "property": "relaxed structure and formation energy", "method": {"name": "r²SCAN+U (U = 1 eV on Cr and 1.4 eV on Ti)", "program": "dft", "known_error": "On oxides and halides with a U in our tests, it missed measured formation enthalpies by 0.03 eV per atom and volumes by 1% on average. Its competing phases and elements may have used any of our builds. Put on one zero, their energies agreed within 0.13 meV per atom in nine of ten, but about one magnetic run in fifty ended in another state."}, "notes": ["The hull is built from a list of measured and predicted phases of these elements, in the same method. Most of those were relaxed by a learned potential and then loosely by DFT, which in a few left the potential's cell as it was.", "The energies of the metals with a U, and of O₂, F₂ and Cl₂, each have a shift that is fitted to measured formation enthalpies.", "The formation energy is relative to Cr's fitted energy, Ti's fitted energy and O₂'s fitted energy.", "Its gap is called direct or indirect in the zone of the magnetic cell, which is twice as large as the crystal's primitive cell and folds its bands.", "In our tests on oxides, the gap in r²SCAN with a U missed measured ones by 0.5 eV on average, and was about as often too wide as too narrow.", "r²SCAN+U can choose the wrong magnetic order, or give one to a crystal that really has none."], "caution": "Some of these results are doubtful; see the notes after them.", "structure": {"origin_choice": 2, "cell": {"a": 5.754, "c": 10.396}, "sites": [["Cr", "8c", 0, 0, 0], ["Ti", "4b", 0, 0.25, 0.375], ["O", "16h", 0, 0.0107, 0.7263]], "relaxed_in": "r²SCAN+U (U = 1 eV on Cr and 1.4 eV on Ti)", "before_relaxation": {"source": "a calculated one from the Open Quantum Materials Database", "space_group": "I4_1/amd", "origin_choice": 2, "cell": {"a": 5.963, "c": 9.107}, "sites": [["Cr", "8c", 0, 0, 0], ["Ti", "4b", 0, 0.25, 0.375], ["O", "16h", 0, 0.0089, 0.7398]]}}, "values": {"formation_energy_eV_per_atom": -2.433, "energy_above_hull_meV_per_atom": 113, "band_gap_eV": 1.6, "gap_is_direct": false, "least_direct_gap_eV": 1.78, "density_g_per_cm3": 4.16, "volume_Å3_per_atom": 12.3, "magnetic_order": "antiferromagnetic", "kind_of_order_is_decided_in_this_method": true, "net_moment_μB_per_formula_unit": 0.0, "dimensions_of_bonding": 3, "is_polar": false, "nearest_neighbours_Å": {"Ti–O": 1.83, "Cr–O": 2.01}, "neighbours": {"Cr": "6 O (4 at 2.01 and 2 at 2.85 Å) [CrO₄ square, angles 87 to 93°]", "Ti": "4 O at 1.83 Å [TiO₄ tetrahedron]", "O": "1 Ti at 1.83 Å and 3 Cr (2 at 2.01 and 1 at 2.85 Å)"}, "shortest_distances_of_other_pairs_Å": {"Cr–Cr": 2.88, "Cr–Ti": 3.47, "Ti–Ti": 3.88}, "lowest_mixture_of_other_formulas": [{"formula": "Cr2O3", "space_group": "R-3c", "share_of_atoms": 0.556, "formation_energy_eV_per_atom": -2.375, "structure_is_from": "the Materials Project"}, {"formula": "Ti3O5", "space_group": "Cmc2_1", "share_of_atoms": 0.381, "formation_energy_eV_per_atom": -3.22, "structure_is_from": "our own calculations"}, {"formula": "Cr", "share_of_atoms": 0.064}], "energy_above_that_mixture_meV_per_atom": 113}, "notes_on_the_results": {"notes": ["DFT reaches this structure both by itself and after a learned potential has taken the relaxation's first steps. No distortion of lower symmetry was looked for, except any that an order of spins or orbitals brings, so the crystal may be unstable against one.", "Through its 6 O, Cr shares edges with 6 Cr, and corners with 6 Ti. Through its 4 O, Ti shares corners with 12 Cr.", "The Ti₃O₅ in the mixture lies 24 meV per atom below a measured form, which is in space group C2/m (COD 2310725).", "Another structure of this formula, one built by analogy with a form of Mn₂TiO₄, in space group P2_1, lies 6 meV per atom above the crystal.", "The lowest calculated mixture of competing phases rests on the fitted energy of Cr, with which that metal's compounds are usually off by 0.1 eV for each of its atoms, and seldom by over 0.3. Alloys and other metal-rich compounds of Cr are left out in r²SCAN+U, and one of them might lower the mixture.", "In its magnetic order, a distortion shifts atoms by up to 0.02 Å, which is averaged out in the structure that is given.", "Occupations of the d shells' natural orbitals, out of 1 for each spin, with U = 1 eV on Cr and 1.4 eV on Ti: Cr, majority 0.98 × 2, 0.97, 0.91, 0.26 and minority 0.19, 0.08, 0.07, 0.06, 0.05; Ti, 0.27, 0.24 × 2, 0.21, 0.16 in both spins.", "The electrons with a U may settle in several states, and this is the lowest that a search found in this cell."]}, "run_times": {"relaxation_and_ground_state": ["The learned potential PET-OMat, first guess at the structure, which DFT may not use (14 atoms): 7 s on 4 vCPUs (AMD EPYC).", "r²SCAN+U single point, 17 runs (spin-polarised): from 11 s (14 atoms, 75 k-points) to 38 s (28 atoms, 64 k-points, light settings) on 4 vCPUs (AMD EPYC), summing to 5.8 min.", "r²SCAN+U single point, 8 runs (spin-polarised): from 8 s (14 atoms, 5×5×5 k-mesh, light settings) to 23 s (28 atoms, 128 k-points) on 16 vCPUs (AMD EPYC), summing to 2.0 min.", "r²SCAN+U search for the lowest filling of the orbitals, 3 runs (spin-polarised, light settings): from 18 s (28 atoms, 8 k-points) to 28 s (14 atoms, 16 k-points) on 4 vCPUs (AMD EPYC), summing to 70 s.", "r²SCAN+U relaxation, 4 runs (spin-polarised): from 8 s (14 atoms, 75 k-points, 2 steps) to 23 s (28 atoms, 36 k-points, 7 steps) on 16 vCPUs (AMD EPYC), summing to 56 s.", "r²SCAN+U single point with band energies, 2 runs (28 atoms, 128 k-points, spin-polarised): 31 s (bands at 13 k-points) and 43 s (bands at 42 k-points) on 16 vCPUs (AMD EPYC).", "Together these used 96 vCPU-minutes."]}}